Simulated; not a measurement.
{"what": "The least recoil energy that knocks Ta off a surface, as in sputtering and in the ion step of plasma atomic layer etching", "surface": "bare Ta(110)", "kick": "It's given to the Ta atom, along the outward normal.", "series": "Other records change the material, its ending, the modifier, its coverage, the kicked atoms or the angle.", "method": "Born–Oppenheimer molecular dynamics in plane-wave PAW DFT, with r²SCAN in VASP, a cutoff of 400 eV and no dipole correction. It has a shifted 2×2 mesh, Gaussian smearing of 0.2 eV, whose free energy it follows, and the PAW file Ta_pv.", "search": "The kicked atoms are given one common velocity, and the rest start still, at 0 K. Velocity Verlet moves them on VASP's forces, with no thermostat and a time step that keeps each move under about 0.1 Å. As bonds stretch, the electrons are solved again from spin-polarised starts, and a lower state is taken. A trial near the threshold then goes back to about where that state became the lower. The energy that it still gains is added to the outward motion of the kicked atoms and their ligands. A trial ends once the leading atom has turned back, or has come clear, with whatever it carries, by 2.5 Å more than the covalent radii's sum and at least 4 Å, or by 0.8 Å less once it's over the whole slab and pulled by under 0.2 eV/Å. One that does neither in 1.6 ps or 700 steps, or that nears the slab's next image, counts as not leaving. One that is clear counts as leaving if it has energy to spare. That is its kinetic energy along the normal, less the binding that remains and the numerical drift of the total energy, of which a hot molecule, or one with atoms that weren't kicked, is charged only its rise's share. The binding comes from the slab and the fragment calculated apart, each neutral and as it stands. Kicks are tried until one that takes it off and one that doesn't lie within 6%. That assumes that a stronger kick never does less, which can fail where the atom runs into others or can take them with it. Where that seemed likely, a weaker kick was tried too.", "limits": "This is one site and one direction, and counts only the first flight. What leaves is taken to be neutral, and the electrons stay in their lowest state that was found. Their total spin is free to change, which a real flight may be too quick for, and would then cost more. There are no vibrations, which would spread the threshold, and no spin–orbit coupling, which would lower it for a heavy open-shell atom. It isn't the ion energy at which sputtering begins, since an ion passes on only part of its energy, and that has to be turned outwards.", "check_against_measurements": "Three thresholds in r²SCAN were checked against electron-beam damage. A threshold's largest part is the energy to free an atom, which was checked by 24 elements' cohesive energies, without zero-point or spin–orbit terms. In r²SCAN those are a mean of 0.36 eV (6%) off, and the differences between elements 0.51 eV (25%), of which 94% have the right sign. The three thresholds meet the marks that were set beforehand, but those differences miss theirs, of 20%, so a comparison between elemental solids is rough. Ta's own cohesive energy is 7.89 eV, 2.6% under the measured one (Kittel, 2005).", "slab": "Ta₆₀, over 92 Å². The slab was cut from the bulk crystal, with 5 atomic layers. The lowest 2 are held at the bulk's places. Its lattice is r²SCAN+rVV10's, from our DFT code. Its free atoms were relaxed in r²SCAN in VASP, to a largest force of 0.04 eV/Å. The relaxation was local, and in this one cell, so it can miss a reconstruction of the real face.", "threshold_in_r²SCAN": {"eV": 10.4, "between_eV": [10.39, 10.96], "found": "where the spare energy vanishes, by interpolation", "the_Ta_leaves_just_above_it_as": "Ta", "ratio_to_the_frozen_removal_energy": 1.06}, "doubts": ["Some of these results are doubtful; see the notes after them."], "the_kicked_atoms": {"about": "In r²SCAN, before the kick. Bonds are judged by distance, up to 1.25 times the covalent radii's sum, but none is counted between a compound's cations, and only one for an H on a non-metal. Bader's charges scatter by about 0.1 e between like atoms.", "kicked_mass_Da": 180.9, "depth_of_the_Ta_under_the_highest_atom_Å": 0.0, "bonds_to_the_rest_Å": {"Ta–Ta": [2.79, 2.79, 2.85, 2.85, 2.85, 2.85, 3.24, 3.24, 3.29, 3.29]}, "Bader_charges_e": {"the_kicked_Ta": -0.12, "mean_of_the_atoms_that_hold_it": {"Ta": -0.03}}}, "frozen_removal_energy": {"about": "The energy to take the kicked atoms far away with every atom frozen, theirs and the slab's, as single points on the r²SCAN structure. The slab and the free atoms are each neutral, and each the lowest that a few starting spins led to. The other methods start from r²SCAN's electronic states, and only rVV10 has long-range dispersion. Nothing relaxes, so it's more than a desorption energy.", "eV": {"r²SCAN": 9.81, "r²SCAN+rVV10": 10.2, "PBEsol": 10.95, "RPBE": 9.13}, "the_methods": "agree that it costs energy", "spread_eV": 1.82, "spread_%_of_r²SCAN's": 18.6, "moments_in_r²SCAN_μB": {"free Ta": 3, "the slab that is left": 1.17}, "note": "The slab that is left has 0.3 μB in PBEsol and 0.4 μB in RPBE."}, "trials_in_r²SCAN": [{"kick_eV": 10.39, "outcome": "Ta comes clear, but would fall back", "after_fs": 398, "steps_calculated": 87, "highest_rise_Å": 4.99, "kinetic_energy_along_the_normal_eV": 0.13, "binding_that_remains_eV": 0.16, "spare_eV": -0.06, "gained_by_changes_of_spin_state_eV": 0.45, "drift_of_the_total_energy_%_of_the_kick": 0.3}, {"kick_eV": 10.96, "outcome": "Ta leaves", "after_fs": 295, "steps_calculated": 78, "highest_rise_Å": 5.04, "kinetic_energy_along_the_normal_eV": 0.71, "binding_that_remains_eV": 0.16, "spare_eV": 0.57, "gained_by_changes_of_spin_state_eV": 0.1, "drift_of_the_total_energy_%_of_the_kick": -0.2}, {"kick_eV": 14.03, "outcome": "Ta leaves", "after_fs": 195, "steps_calculated": 59, "highest_rise_Å": 5.21, "kinetic_energy_along_the_normal_eV": 3.81, "binding_that_remains_eV": 0.18, "spare_eV": 3.67, "drift_of_the_total_energy_%_of_the_kick": -0.3}], "the_slowest_flight_that_left": {"about": "In r²SCAN, after the kick of 10.96 eV. The rise, the kinetic energy and the pull are along the normal, for the centre of mass of the kicked atoms with any ligands that hung on them, less any that have broken away. Their moment is that within the PAW spheres, which hold only part of it.", "columns": ["fs", "rise_Å", "kinetic_energy_eV", "the_cell's_potential_energy_eV", "pull_back_eV_per_Å", "moment_μB"], "rows": [[15.89, 0.54, 10.12, 0.84, 2.54, 0.0], [32.89, 1.07, 8.47, 2.44, 3.59, 0.0], [48.44, 1.52, 7.05, 3.81, 3.13, 1.46], [69.12, 2.05, 5.51, 5.17, 2.99, 1.95], [92.97, 2.58, 3.91, 6.67, 2.9, 2.17], [116.59, 3.03, 2.76, 7.78, 2.32, 2.29], [150.83, 3.55, 1.75, 8.8, 1.52, 2.38], [192.83, 4.06, 1.13, 9.42, 0.9, 2.33], [240.83, 4.55, 0.84, 9.7, 0.38, 2.19], [294.83, 5.04, 0.71, 9.72, 0.19, 2.16]], "hardest_pull_eV_per_Å": 3.67, "at_a_rise_of_Å": 1.34, "as_Ta_comes_clear": {"angle_from_the_normal_deg": 0, "kinetic_energy_of_its_sideways_motion_eV": 0.0, "kinetic_energy_of_the_slab_eV": 0.51, "largest_move_of_an_atom_of_the_slab_Å": 0.33}}, "least_energy_of_a_particle_that_could_give_the_kick": {"about": "By the kinematics of one elastic head-on collision, from the r²SCAN threshold. They hold only for one direct hit from behind the atom, as by an electron that has crossed a thin foil, and aren't thresholds for a plasma's ions.", "an_ion_eV": {"He": 123.0, "Ne": 28.9, "Ar": 17.6, "Kr": 12.1, "Xe": 10.7}, "an_electron_keV": 557.0}, "tests_of_the_method": {"The frozen removal energy in r²SCAN on a shifted 3×4 mesh": {"eV": 9.79, "difference_eV": -0.02, "difference_%": -0.2}}, "structure": {"about": "In Å, with atoms counted from 0.", "cell": [[10.924, 0.0, 0.0], [-3.972, 8.427, 0.0], [0.0, 0.0, 23.3]], "symbols": ["Ta", "Ta", "Ta", "Ta", "Ta", "Ta", "Ta", "Ta", "Ta", "Ta", "Ta", "Ta", "Ta", "Ta", "Ta", "Ta", "Ta", "Ta", "Ta", "Ta", "Ta", "Ta", "Ta", "Ta", "Ta", "Ta", "Ta", "Ta", "Ta", "Ta", "Ta", "Ta", "Ta", "Ta", "Ta", "Ta", "Ta", "Ta", "Ta", "Ta", "Ta", "Ta", "Ta", "Ta", "Ta", "Ta", "Ta", "Ta", "Ta", "Ta", "Ta", "Ta", "Ta", "Ta", "Ta", "Ta", "Ta", "Ta", "Ta", "Ta"], "positions": [[-0.496, 4.916, 2.0], [0.0, 7.724, 2.0], [1.49, 0.702, 2.0], [1.986, 3.511, 2.0], [2.483, 6.32, 2.0], [4.469, 2.107, 2.0], [4.965, 4.916, 2.0], [5.462, 7.724, 2.0], [6.952, 0.702, 2.0], [7.448, 3.511, 2.0], [-2.979, 6.32, 2.0], [-0.993, 2.107, 2.0], [0.993, 5.618, 4.329], [5.462, 0.0, 4.329], [2.979, 1.404, 4.329], [3.476, 4.213, 4.329], [3.972, 7.022, 4.329], [5.958, 2.809, 4.329], [6.455, 5.618, 4.329], [0.0, 0.0, 4.329], [8.441, 1.404, 4.329], [-1.986, 4.213, 4.329], [-1.49, 7.022, 4.329], [0.496, 2.809, 4.329], [2.483, 6.32, 6.668], [6.952, 0.702, 6.668], [4.469, 2.107, 6.668], [4.965, 4.916, 6.668], [5.462, 7.724, 6.668], [7.448, 3.511, 6.668], [-2.979, 6.32, 6.668], [1.49, 0.702, 6.668], [-0.993, 2.107, 6.668], [-0.497, 4.916, 6.668], [0.0, 7.724, 6.668], [1.986, 3.511, 6.668], [3.972, 7.022, 9.02], [8.441, 1.404, 9.02], [5.959, 2.809, 9.02], [6.455, 5.618, 9.02], [0.0, 0.0, 9.02], [-1.986, 4.213, 9.02], [-1.49, 7.022, 9.02], [2.979, 1.404, 9.02], [0.497, 2.809, 9.02], [0.993, 5.618, 9.02], [5.462, 0.0, 9.02], [3.476, 4.213, 9.02], [5.462, 7.724, 11.271], [-0.993, 2.107, 11.271], [7.448, 3.511, 11.271], [-2.979, 6.32, 11.271], [1.49, 0.702, 11.271], [-0.497, 4.916, 11.271], [0.0, 7.724, 11.271], [4.469, 2.107, 11.271], [1.986, 3.511, 11.271], [2.483, 6.32, 11.271], [6.952, 0.702, 11.271], [4.965, 4.916, 11.271]], "held_atoms": [0, 1, 2, 3, 4, 5, 6, 7, 8, 9, 10, 11, 12, 13, 14, 15, 16, 17, 18, 19, 20, 21, 22, 23], "kicked_atoms": [48], "direction_of_the_kick": [0, 0, 1], "moves_of_over_0.2_Å_by_the_end_of_the_trial_at_10.96_eV": {"Ta 36": [0.02, 0.0, 0.31], "Ta 40": [-0.02, 0.0, 0.31], "Ta 48": [0.0, 0.0, 5.04], "Ta 52": [0.26, 0.14, 0.15], "Ta 57": [-0.25, -0.14, 0.15]}}, "notes_on_the_results": {"doubts": ["r²SCAN gives this metal's slab magnetic moments once the kicked atoms are gone, which the real one probably lacks."]}, "run_times": ["r²SCAN relaxation in VASP (60 atoms): 3,407 s on 32 vCPUs (AMD EPYC).", "single point in VASP (r²SCAN), 7 runs (59 to 60 atoms): 555 to 2,601 s each on 32 vCPUs (AMD EPYC, Intel Xeon).", "single points of a free atom or molecule in VASP, in several spin states (r²SCAN) (1 atoms): 1,323 s on 16 vCPUs (AMD EPYC).", "a leg of a r²SCAN trajectory in VASP, 17 runs (60 atoms): 2,890 to 14,767 s each on 32 vCPUs (AMD EPYC, Intel Xeon).", "single points in VASP (r²SCAN, r²SCAN+rVV10, PBEsol, RPBE), 2 runs (59 to 60 atoms): 596 to 1,475 s each on 32 vCPUs (AMD EPYC).", "single points of a free atom or molecule in VASP, in several spin states (r²SCAN, r²SCAN+rVV10, PBEsol, RPBE) (1 atoms): 979 s on 16 vCPUs (AMD EPYC).", "r²SCAN single point in VASP, with Bader's charges by critic2 (60 atoms): 529 s on 32 vCPUs (AMD EPYC)."]}